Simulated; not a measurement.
{"fragment": "I", "formula": "I", "face": "Mo₅Si₃(110)", "about": "Part of a network of reactions for the thermal atomic layer deposition of Mo5Si3 on itself. The slab was cut from the crystal at rev-vdW-DF2's lattice (a = 9.661, c = 4.905 Å), and is 6.8 Å thick, with its lowest 39% of atoms held and Si outermost. In rev-vdW-DF2 it had the lowest surface energy of 18 endings of 3 low-index faces that aren't polar, each in its smallest cell, at chemical potentials midway between those of the film's equilibria with its two neighbouring solids. In rev-vdW-DF2's tests of this slab with Cl, CO and an adatom, a finer k-mesh than the energies' moved an energy of adsorption by up to 0.01 eV (0.7%), a wider cell (where the site was the same) by 0.010 eV (0.5%), and more held layers by 0.11 eV (5.8%), where the percentages are of those energies' mean size.", "method": "Plane-wave PAW DFT. rev-vdW-DF2 made the structures and vibrations, from starts that learned potentials proposed, and r²SCAN+rVV10, optB88-vdW and RPBE are single points on those structures. optB88-vdW is close kin to rev-vdW-DF2, so their agreement shows little, and RPBE has no dispersion, so it binds large fragments too weakly. A star marks what is adsorbed. Each fragment is alone in its cell on a clean face, where a film that grows is crowded and rough. Energies are electronic, with no zero-point energy unless they say so. The slab is Mo30Si24, with its lowest 21 atoms held, in a cell of 1.01 nm² by 22.5 Å, with a dipole correction. Its k-mesh is 2×2 shifted for structures and 3×3 for energies, which are extrapolated from a Gaussian smearing of 0.2 eV. Each energy had a search for lower electronic states. rev-vdW-DF2's also tested for a magnet, and the other methods have spin only where it found one. Free molecules and solids were relaxed in rev-vdW-DF2 too, in cells and meshes of their own, and each method has one cutoff for them and the slab. Atoms count as bonded within 1.22 times the sum of their covalent radii plus 0.1 Å, and hollows of different stacking aren't told apart. Wavenumbers are with the slab held still, so by the reduced mass the stretch of a bond to one of its atoms is too low, by up to about half where that atom is much the lighter.", "search": "The learned potential PET-MAD relaxed 32 starts, which were made by docking it at random sites. Another learned potential relaxed 48 more starts. DFT relaxed 2 of the proposed structures.", "known_errors": ["Against 9 binding energies of H, O and small molecules on Ru, Rh and Ir, derived from measurements, the mean absolute error was 0.33 eV (29% of the mean size) in rev-vdW-DF2, 0.49 (43%) in r²SCAN+rVV10, 0.33 (29%) in optB88-vdW and 0.29 (25%) in RPBE. In rev-vdW-DF2, all of them were too strong. RPBE's error is mostly that of NH₃ and two alkanes, which it binds too weakly or not at all. In rev-vdW-DF2, 7 differences between them of over 0.2 eV (0.61 on average) were 25% off, and 100% had the right sign. So rev-vdW-DF2 missed our pass mark (0.2 eV and 25%, with differences under 50% off and 85% right in sign). Trends between faces are barely tested. No measured case had a halogen, a precursor or a large ligand, or was on Mo or a compound.", "A random 75 early fragments were searched again, about three times as hard and from another seed. In rev-vdW-DF2 that found a state over 0.1 eV lower (3% of a mean formation energy) in 6 of them, by at most 0.8 eV. The larger ones among them had had about 50 to 65 starts on PET-MAD, where later ones have 112."], "adsorption_energy_eV": {"reaction": "I(g) → I*", "unpaired_electrons_in_the_gas": 1, "rev-vdW-DF2": -3.1, "r²SCAN+rVV10": -3.14, "optB88-vdW": -3.08, "RPBE": -2.47, "range": "0.67 eV, 23% of their mean size (0.06 eV without RPBE)", "signs": "agree"}, "formation_energy_eV": {"reaction": "HI(g) → I* + 0.5 H2(g)", "rev-vdW-DF2": -1.97, "r²SCAN+rVV10": -2.05, "optB88-vdW": -2.0, "RPBE": -1.43, "range": "0.62 eV, 33% of their mean size (0.08 eV without RPBE)", "signs": "agree"}, "desorption": {"about": "Whole, by detailed balance with an ideal gas, assuming that every collision sticks with no barrier, on 15 sites a nm². It may react sooner. The adsorbate's atoms vibrate harmonically on a rigid slab, with imaginary modes and those under 50 cm⁻¹ raised to that, which understates the entropy of what is loosely bound.", "°C": [200, 300, 400], "rev-vdW-DF2_zero_point_change_on_adsorbing_eV": 0.02, "free_energy_of_adsorption_at_10_Pa_eV": {"rev-vdW-DF2": [-2.09, -1.88, -1.68], "r²SCAN+rVV10": [-2.14, -1.93, -1.72], "optB88-vdW": [-2.07, -1.87, -1.66], "RPBE": [-1.46, -1.25, -1.05]}, "log10_rate_constant_per_s": {"rev-vdW-DF2": [-18.4, -12.8, -8.8], "r²SCAN+rVV10": [-18.9, -13.1, -9.1], "optB88-vdW": [-18.2, -12.6, -8.6], "RPBE": [-11.7, -7.2, -4.1], "range": [7.2, 5.9, 5.0], "range_without_RPBE": [0.7, 0.5, 0.5]}}, "in_rev-vdW-DF2": {"bonded": "I to 2 Mo", "bonds_to_the_slab_Å": {"I1–Mo(s)": [2.81, 2.81]}, "bader_charge_e": -0.34, "work_function_eV": {"clean": 4.92, "with_it": 4.85}, "d_band_centre_of_the_bonded_atoms_when_clean_eV": -0.32, "largest_move_of_a_slab_atom_Å": 0.13, "wavenumbers_cm-1": "37 81 128", "structure_Å": "I1 0.00 0.00 1.58; Mo(s) 0.93 1.00 -0.88; Mo(s) -0.93 -1.00 -0.88"}, "run_times": ["a search for a fragment's poses with the learned potential PET-MAD (55 atoms): 49 s on 16 vCPUs (Intel Xeon).", "relaxations with a learned potential, and not DFT (55 atoms): 3 s on one shared H100.", "rev-vdW-DF2 relaxation of a slab, 3 runs (54 to 55 atoms): 20 to 71 s each on 16 vCPUs (AMD EPYC, Intel Xeon).", "rev-vdW-DF2 single point on a slab, with a search for lower electronic states, 3 runs (54 to 55 atoms): 14 to 325 s each on 16 vCPUs (AMD EPYC, Intel Xeon).", "r²SCAN+rVV10 single point on a slab, with a search for lower electronic states, 2 runs (54 to 55 atoms): 89 to 105 s each on 16 vCPUs (AMD EPYC, Intel Xeon).", "optB88-vdW single point on a slab, with a search for lower electronic states, 2 runs (54 to 55 atoms): 19 to 32 s each on 16 vCPUs (AMD EPYC).", "RPBE single point on a slab, with a search for lower electronic states, 2 runs (54 to 55 atoms): 16 to 33 s each on 16 vCPUs (AMD EPYC).", "rev-vdW-DF2 force constants of an adsorbate by finite differences in the DFT code (55 atoms): 55 s on 16 vCPUs (AMD EPYC)."]}